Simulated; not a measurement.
{"formula": "Ba5Zn2Sn", "space_group": "I4/mcm", "property": "magnetic ground state among collinear orders", "method": {"name": "r²SCAN", "program": "dft", "known_error": "On metals with no moment on V to Ni or in an f shell in our tests, it told rightly whether a magnet has a net moment or is an antiferromagnet in 4 of 7, gave moments to 7 of 18 that have no magnetic order, and made weak magnets' moments several times too large. Its competing phases and elements may have used any of our builds. Put on one zero, their energies agreed within 0.13 meV per atom in nine of ten, but about one magnetic run in fifty ended in another state."}, "notes": ["The moments are spins alone, and a site's is that within a sphere whose radius is about 0.4 of its atom's shortest bond.", "A label such as Ba2 counts that element's sites, in the structure's order.", "The values with spin–orbit coupling rest on a further run, with no atom moved and the spins started along c. All the others leave it out.", "The polarisation is averaged over about 0.1 eV.", "r²SCAN can give a metal moments that are too large, or that the real one lacks, and can choose the wrong order."], "caution": "Some of these results are doubtful; see the notes after them.", "values": {"magnetic_order": "ferromagnetic", "kind_of_order_is_decided_in_this_method": true, "net_moment_μB_per_formula_unit": 0.73, "magnetisation_T": 0.025, "site_moments_μB": {"Ba2": [0.07, 0.02], "Zn": [0.07, -0.07]}, "spin_polarisation_at_fermi_level_percent": 28, "with_spin_orbit": {"net_spin_moment_μB_per_formula_unit": 0.78}, "without_it_on_the_same_k_points": {"net_spin_moment_μB_per_formula_unit": 0.79}, "list_of_orders_from_another_structure_or_filling": [{"order": "parallel spins with another filling of the orbitals", "energy_meV_per_magnetic_atom": -27}, {"order": "parallel spins", "energy_meV_per_magnetic_atom": -3.9}, {"order": "no moments", "energy_meV_per_magnetic_atom": 39}]}, "structure": {"cell": {"a": 8.854, "c": 17.006}, "sites": [["Ba", "4c", 0, 0, 0], ["Ba", "16l", 0.1804, 0.6804, 0.146], ["Zn", "8h", 0.3986, 0.8986, 0], ["Sn", "4a", 0, 0, 0.25]], "relaxed_in": "r²SCAN", "starting_structure": "a calculated one from the Alexandria database"}, "ground_state": {"method": "r²SCAN", "program": "dft", "energy_above_hull_meV_per_atom": 35}, "notes_on_the_results": {"notes": ["By their coarse meshes of k-points, the list's energies can be several meV off.", "The runs in the list of orders had another structure, spin state or filling of the orbitals than the ground state, so their energies don't measure the coupling of its spins.", "This is the lowest state found from eight collinear starts. The list's distances and energies, per Zn, are from rougher runs with fewer k-points, on the structure to which parallel spins first relaxed. The lowest of them is this state.", "Parallel spins gain 35 meV per Zn by a distortion that changes the crystal's symmetry, to which an opposed start led. No other order was obtained there, so none is compared with it.", "A distortion to a lower symmetry strains the crystal by up to 0.3% and shifts atoms by up to 0.03 Å, which is averaged out in the structure that is given."]}}